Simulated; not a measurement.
{"formula": "Sc5IrPt2In2", "space_group": "P4/mbm", "property": "relaxed structure and formation energy", "method": {"name": "r²SCAN", "program": "our DFT code", "known_error": "On alloys and other crystals with few anions or none in our tests, it missed measured formation enthalpies by 0.05 eV per atom and volumes by 1.5% on average. Its competing phases and elements may have used any of our builds. Put on one zero, their energies agreed within 0.13 meV per atom in nine of ten, but about one magnetic run in fifty ended in another state."}, "notes": ["A learned potential took the relaxation's first steps, and DFT finished it. No distortion of lower symmetry was looked for, except any that an order of spins or orbitals brings, so the crystal may be unstable against one.", "The values with spin–orbit coupling rest on a further run, with no atom moved. All the others leave it out. In our tests on six compounds, our DFT code and VASP differed by 0.01 eV per atom on average in the coupling's effect on the formation energy.", "The hull is built from a list of measured and predicted phases of these elements, in the same method. Most of those were relaxed by a learned potential and then loosely by DFT, which in a few left the potential's cell as it was.", "In our tests the cohesive energies of 22 transition metals missed by 0.4 eV per atom on average, and a compound carries its elements' errors in proportion.", "The states at the Fermi level are averaged over about 0.1 eV.", "A label such as Sc1 counts that element's sites, in the structure's order.", "The formation energy is relative to hcp Sc (ferromagnetic in r²SCAN, unlike the real metal; the moments lower that metal by about 40 meV per Sc atom), fcc Ir, fcc Pt and tetragonal In.", "Our list of phases has no other structure of this formula, so none was compared."], "structure": {"cell": {"a": 11.231, "c": 3.25}, "sites": [["Sc", "2c", 0, 0.5, 0.5], ["Sc", "8j", 0.0661, 0.1894, 0.5], ["Ir", "2a", 0, 0, 0], ["Pt", "4g", 0.366, 0.866, 0], ["In", "4g", 0.1734, 0.6734, 0]], "relaxed_in": "r²SCAN", "before_relaxation": {"source": "a calculated one from the Alexandria database", "space_group": "P4/mbm", "cell": {"a": 11.258, "c": 3.283}, "sites": [["Sc", "2c", 0, 0.5, 0.5], ["Sc", "8j", 0.0664, 0.1884, 0.5], ["Ir", "2a", 0, 0, 0], ["Pt", "4g", 0.3658, 0.8658, 0], ["In", "4g", 0.1733, 0.6733, 0]]}}, "values": {"formation_energy_eV_per_atom": -0.922, "energy_above_hull_meV_per_atom": 87, "cohesive_energy_eV_per_atom": 5.26, "band_gap_eV": 0.0, "states_at_fermi_level_per_eV_per_atom": 0.63, "unenhanced_sommerfeld_coefficient_mJ_per_K2_per_mol_of_atoms": 1.48, "density_g_per_cm3": 8.4, "volume_Å3_per_atom": 20.5, "magnetic_order": "none", "formation_energy_with_spin_orbit_eV_per_atom": -0.908, "band_gap_with_spin_orbit_eV": 0.0, "states_at_fermi_level_with_spin_orbit_per_eV_per_atom": 0.62, "dimensions_of_bonding": 3, "is_polar": false, "nearest_neighbours_Å": {"Sc–Pt": 2.67, "Sc–Ir": 2.78, "Pt–In": 3.06}, "neighbours": {"Sc1": "4 Pt at 2.68 Å, 4 In at 3.20 Å and 6 Sc (2 at 3.25 and 4 at 3.57 Å)", "Sc2": "2 Pt at 2.67 Å, 2 Ir at 2.78 Å, 5 Sc (2 at 3.19, 2 at 3.25 and 1 at 3.57 Å) and 4 In (2 at 3.35 and 2 at 3.50 Å)", "Ir": "8 Sc at 2.78 Å [cube]", "Pt": "6 Sc (4 at 2.67 and 2 at 2.68 Å), 3 In (1 at 3.06 and 2 at 3.48 Å) and 2 Pt at 3.25 Å", "In": "3 Pt (1 at 3.06 and 2 at 3.48 Å), 10 Sc (2 at 3.20, 4 at 3.35 and 4 at 3.50 Å) and 2 In at 3.25 Å"}, "shortest_distances_of_other_pairs_Å": {"Ir–Ir": 3.25}, "lowest_mixture_of_other_formulas": [{"formula": "Sc11Pt4In9", "space_group": "Cmmm", "share_of_atoms": 0.533, "formation_energy_eV_per_atom": -0.869, "structure_is_from": "Alexandria"}, {"formula": "Sc4IrPt2", "space_group": "R-3m", "share_of_atoms": 0.311, "formation_energy_eV_per_atom": -1.163, "structure_is_from": "Alexandria"}, {"formula": "ScIr", "space_group": "Pm-3m", "share_of_atoms": 0.111, "formation_energy_eV_per_atom": -1.122, "structure_is_from": "the Materials Project"}, {"formula": "ScPt", "space_group": "Cmcm", "share_of_atoms": 0.044, "formation_energy_eV_per_atom": -1.32, "structure_is_from": "OQMD"}], "energy_above_that_mixture_meV_per_atom": 87}, "notes_on_the_results": {"notes": ["The ScPt in the mixture lies 15 meV per atom below a measured form, which is in space group Pm-3m (COD 1523662).", "No lower state came from starting with parallel or opposed spins. The first, coarse run had moments, which died in the relaxation."]}, "run_times": {"relaxation_and_ground_state": ["The learned potential PET-MAD, first guess at the structure, which DFT may not use (20 atoms): 11 s on 4 vCPUs (AMD EPYC).", "Our DFT code, r²SCAN single point, 2 runs (20 atoms): 23 s (108 k-points, light settings) and 37 s (20 k-points, spin-polarised) on 4 vCPUs (Intel Xeon).", "Our DFT code, r²SCAN single point, 10 runs: from 22 s to 52 s (both of those: 20 atoms, 108 k-points, spin-polarised, light settings) on 16 vCPUs (Intel Xeon), summing to 5.3 min.", "Our DFT code, r²SCAN relaxation, 3 runs (20 atoms): from 37 s (256 k-points, 4 steps) to 1.8 min (108 k-points, spin-polarised, 6 steps) on 16 vCPUs (Intel Xeon), summing to 3.9 min.", "Our DFT code, r²SCAN single point with band energies (20 atoms, 108 k-points, bands at 84 k-points): 41 s on 16 vCPUs (Intel Xeon).", "Our DFT code, r²SCAN single point with density of states (20 atoms, 81 k-points, 648-point k-mesh for the density of states): 33 s on 16 vCPUs (Intel Xeon).", "Our DFT code, r²SCAN+SOC single point with density of states (20 atoms, 81 k-points, 648-point k-mesh for the density of states): 2.5 min on 16 vCPUs (Intel Xeon).", "Together these used 3.5 vCPU-hours."]}}